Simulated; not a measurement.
{"formula": "Li2SiO3", "space_group": "Cmc2_1", "property": "Seebeck coefficient against doping and temperature", "of": {"carriers": "electrons"}, "method": {"name": "Boltzmann equation at a constant relaxation time, on HSE06's bands with spin–orbit coupling, as our own script fitted them to its levels and r²SCAN's", "program": "The DFT code and BoltzTraP2 26.3.1", "known_error": "In our only tests with gaps over 1 eV in r²SCAN, on three oxides and TiCoSb, whose gaps reach 2.2 eV, it fell short of all 14 measured coefficients, typically by a third."}, "notes": ["BoltzTraP2 interpolated the bands from 166 k-points that symmetry leaves distinct, and misses further points near the edges by about 1 meV.", "Each mass is that of one parabolic band with as many electrons and the same conductivity or Seebeck coefficient.", "The values without an axis are for grains of all orientations side by side.", "While one sign of carrier conducts, the coefficient depends on how the relaxation time changes with energy, and not on its length. The second set of values has scattering in proportion to the density of states, which in doped crystals missed measurements by more, nearly always falling short, and sometimes had the wrong sign.", "The highest power factor is sought among the dopings of 10¹⁷ to 10²¹ per cm³ that give the coefficient the carriers' own sign, and leave the Fermi level within 0.5 eV of the gap.", "Doping only moves the Fermi level in the static crystal's bands, which is crude at 10²¹ per cm³. Phonon drag and polarons are left out, and whether the crystal can be so doped or so heated isn't calculated.", "The remaining notes are on the crystal's structure and ground state.", "The gap in r²SCAN is typically 20 to 30% too narrow, by our tests."], "caution": "Some of these results are doubtful; see the notes after them.", "values": {"net_doping_per_cm3": [1e+18, 1e+19, 1e+20, 1e+21], "seebeck_coefficient_microvolt_per_K": {"300 K": [-419, -226, -76, null], "600 K": [-508, -312, -135, null], "900 K": [-562, -365, -179, null]}, "seebeck_coefficient_with_scattering_by_density_of_states_microvolt_per_K": {"300 K": [-370, -183, -50, null], "600 K": [-460, -266, -97, null], "900 K": [-512, -316, -135, null]}, "seebeck_coefficient_by_axis_microvolt_per_K": {"a": {"300 K": [-418, -226, -75, null], "600 K": [-507, -311, -134, null], "900 K": [-560, -363, -177, null]}, "b": {"300 K": [-419, -227, -76, null], "600 K": [-509, -313, -136, null], "900 K": [-563, -366, -180, null]}, "c": {"300 K": [-419, -227, -76, null], "600 K": [-509, -313, -135, null], "900 K": [-562, -365, -179, null]}}, "conductivity_over_relaxation_time_1e18_per_ohm_m_s": {"300 K": [0.05, 0.5, 4.8, null], "600 K": [0.049, 0.49, 4.7, null], "900 K": [0.047, 0.47, 4.6, null]}, "conductivity_over_relaxation_time_by_axis_1e18_per_ohm_m_s": {"a": {"300 K": [0.045, 0.44, 4.3, null], "600 K": [0.043, 0.43, 4.2, null], "900 K": [0.042, 0.42, 4.1, null]}, "b": {"300 K": [0.05, 0.5, 4.9, null], "600 K": [0.049, 0.49, 4.8, null], "900 K": [0.048, 0.48, 4.7, null]}, "c": {"300 K": [0.055, 0.55, 5.3, null], "600 K": [0.053, 0.53, 5.2, null], "900 K": [0.052, 0.52, 5.1, null]}}, "fermi_level_above_the_conduction_band_bottom_eV": {"300 K": [-0.06, 0.01, 0.13, null], "600 K": [-0.18, -0.05, 0.12, null], "900 K": [-0.31, -0.13, 0.09, null]}, "conductivity_mass_in_electron_masses": {"300 K": [0.56, 0.57, 0.58, null], "600 K": [0.58, 0.58, 0.6, null], "900 K": [0.59, 0.6, 0.61, null]}, "seebeck_mass_in_electron_masses": {"300 K": [0.56, 0.56, 0.56, null], "600 K": [0.56, 0.56, 0.57, null], "900 K": [0.57, 0.57, 0.57, null]}, "highest_power_factor_over_relaxation_time_1e10_W_per_m_K2_s": {"300 K": 3.1, "600 K": 8.6, "900 K": 16}, "doping_at_that_power_factor_per_cm3": {"300 K": 4e+19, "600 K": 1e+20, "900 K": 2e+20}, "seebeck_coefficient_at_that_power_factor_microvolt_per_K": {"300 K": -131, "600 K": -132, "900 K": -136}, "gap_of_these_bands_eV": 7.17}, "structure": {"cell": {"a": 9.353, "b": 5.364, "c": 4.665}, "sites": [["Li", "8b", 0.1741, 0.1562, 0], ["Si", "4a", 0, 0.3281, 0.4959], ["O", "4a", 0, 0.3845, 0.8503], ["O", "8b", 0.1452, 0.1901, 0.4128]], "relaxed_in": "r²SCAN", "starting_structure": "a measured one from the Crystallography Open Database"}, "ground_state": {"method": "r²SCAN", "program": "dft", "energy_above_hull_meV_per_atom": 0, "magnetic_order": "none"}, "notes_on_the_results": {"notes": ["The bands are r²SCAN's, corrected by a fit to HSE06's own levels at 64 k-points. Near the edges the fit misses a point that is left out of it by about 1 meV, on average.", "The bands have a gap of 7.17 eV, against a gap of 6.07 eV in r²SCAN with spin–orbit coupling.", "Within 0.3 eV of their bottom, the conduction bands have minima at Γ (one valley).", "A null Seebeck coefficient at one doping is where the Fermi level would lie over 0.5 eV beyond the gap, which wasn't calculated."]}, "run_times": {"this_property": ["r²SCAN+SOC single point with band energies, 4 runs (12 atoms, 96 k-points): from 8 s (bands at 27 k-points) to 14 s (bands at 111 k-points) on 16 vCPUs (AMD EPYC), summing to 39 s.", "Gaussian-process model of a hybrid's correction to the bands, 3 runs: 2 to 3 s each on 4 vCPUs (AMD EPYC), summing to 7 s.", "HSE06+SOC single point with band energies, 2 runs (12 atoms, 48 k-points, light settings): 47 s (bands at 20 k-points) and 48 s (bands at 28 k-points) on 16 vCPUs (AMD EPYC).", "BoltzTraP2, band interpolation and Boltzmann transport (12 atoms, 14 bands, 166 irreducible k-points): 9 s on 4 vCPUs (AMD EPYC).", "BoltzTraP2, band interpolation and search for valleys (12 atoms, 14 bands, 166 irreducible k-points): 4 s on 4 vCPUs (AMD EPYC).", "Together these used 37 vCPU-minutes."]}}